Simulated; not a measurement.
{"formula": "Cs6Au5I", "space_group": "C2/m", "property": "Bader charges", "method": {"name": "r²SCAN, with Bader's analysis of the density", "program": "our DFT code", "known_error": "In our tests on over 100 crystals, our DFT code's and VASP's mean charges of an element differed by 0.01 e in the median, and by about 0.3 e at most, in perchlorates, where our DFT code's match a calculation with all the electrons."}, "notes": ["A Bader charge is not an oxidation state: in a salt it's usually smaller, and in an alloy it also counts how the atoms share the space.", "Our own script averages the atoms' charges, and gives any maximum of the density on a bond between two like atoms of a non-metal or metalloid to those atoms.", "The values leave out spin–orbit coupling.", "The remaining notes are on the crystal's structure and ground state.", "In an intermetallic compound, boride, carbide or silicide of a transition metal, the gap in r²SCAN can be too wide as well as too narrow."], "values": {"mean_charges_e": {"Cs": 0.8, "Au": -0.79, "I": -0.8}, "mean_basin_volumes_Å3": {"Cs": 41.7, "Au": 53.8, "I": 62.5}}, "structure": {"cell": {"a": 9.027, "b": 15.632, "c": 9.03, "beta": 109.52}, "sites": [["Cs", "4i", 0.2402, 0, 0.7545], ["Cs", "8j", 0.2422, 0.1723, 0.2437], ["Au", "2a", 0, 0, 0], ["Au", "4g", 0, 0.3378, 0], ["Au", "4h", 0, 0.1674, 0.5], ["I", "2d", 0, 0.5, 0.5]], "relaxed_in": "r²SCAN", "starting_structure": "a calculated one from the Alexandria database"}, "ground_state": {"method": "r²SCAN", "program": "our DFT code", "energy_above_hull_meV_per_atom": 59, "magnetic_order": "none"}, "notes_on_the_results": {"notes": ["The basins leave out 3% of the cell, where the density is under 0.001 electrons per bohr³."]}, "run_times": {"this_property": ["Our DFT code, r²SCAN single point with Bader charges (12 atoms, 4×4×4 k-mesh): 54 s on 4 vCPUs (Intel Xeon)."]}}